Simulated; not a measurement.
{"formula": "TiTaCr", "space_group": "Imma", "property": "plasma frequency and Fermi velocity", "method": {"name": "r²SCAN", "program": "The DFT code and BoltzTraP2 26.3.1", "known_error": "In our tests on 28 metals, its plasma frequencies missed the measured ones by 13% in the median and were mostly too high, most of all in the magnets Fe and FeSn, at 1.7 and 2.6 times the measured."}, "notes": ["BoltzTraP2 interpolated the bands from 1810 irreducible k-points. The sums over the Fermi surface are at 300 K, without spin–orbit coupling. The plasma frequency is Drude's, unscreened. All electrons are taken to have one mean free path λ, which isn't calculated. Correlations that make electrons heavier are left out.", "These are the figures of the magnetic order that is given, and can change much with that order.", "The remaining notes are on the crystal's structure and ground state.", "r²SCAN puts the magnetic metals Cr, Fe and Co too low in energy beside many of their compounds, so one that has been made can seem unstable, most of all where that element is among its competing phases.", "r²SCAN can give a metal moments that are too large, or that the real one lacks, and can choose the wrong order."], "structure": {"cell": {"a": 4.992, "b": 5.529, "c": 7.092}, "sites": [["Ti", "4e", 0, 0.25, 0.6241], ["Ta", "4a", 0, 0, 0], ["Cr", "4c", 0.25, 0.25, 0.25]], "relaxed_in": "r²SCAN", "starting_structure": "a guess, made by putting other elements into a structure that a learned potential had relaxed, and scaling its cell"}, "values": {"plasma_frequency_eV": 3.45, "rms_fermi_velocity_1e5_m_per_s": 2.46, "resistivity_times_mean_free_path_1e-16_ohm_m2": 11.6, "lowest_plasma_frequency_eV": 2.76, "highest_plasma_frequency_eV": 3.9, "resistivity_times_mean_free_path_along_best_axis_1e-16_ohm_m2": 9.23, "resistivity_times_mean_free_path_along_worst_axis_1e-16_ohm_m2": 15.0}, "ground_state": {"method": "r²SCAN", "program": "dft", "energy_above_hull_meV_per_atom": 186, "magnetic_order": "antiferromagnetic"}, "notes_on_the_results": {"notes": ["The plasma frequency is 3.90 eV along c, 3.58 along b and 2.76 along a, with a root mean square of 3.45. On their own k-mesh, these sums have 1.22 states per eV and atom at the Fermi level.", "The resistivity times λ is 9.23 × 10⁻¹⁶ Ω m² along c, 11.8 along b and 15.0 along a, with a harmonic mean of 11.6."]}, "run_times": {"this_property": ["r²SCAN single point with band energies, 6 runs (6 atoms, 10×10×10 k-mesh, spin-polarised): from 24 s (bands at 226 k-points) to 30 s (bands at 905 k-points) on 16 vCPUs (AMD EPYC), summing to 2.8 min.", "BoltzTraP2, band interpolation and Boltzmann transport, 3 runs (6 atoms, 14 bands): from 9 s (226 irreducible k-points) to 27 s (1,810 irreducible k-points) on 4 vCPUs (AMD EPYC), summing to 50 s.", "Together these used 47 vCPU-minutes."]}}